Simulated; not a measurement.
{"film": "amorphous In–Ga–Zn oxide (In:Ga:Zn = 3:1:1)", "defect": "one added H", "method": "Plane-wave PAW DFT in VASP 6.6.1, with the potentials In_d, Ga_d_GW, Zn, O and H, at 450 eV, in a periodic amorphous cell of about 72 metal atoms, made self-consistent at the one k-point (¼, ¼, ¼). Each run begins with a rough one in PBEsol, which in a charged cell gives a BRMIX warning, as it starts from neutral atoms. Every run is a single point at a structure that r²SCAN relaxed in our DFT code, in a cell that a learned potential had quenched. A defect's structure is a minimum from a search about one site. It needn't be the lowest there, nor its charge the stable one. The cell has one defect for about 100 O, and a uniform background cancels any charge. Its O are matched to the perfect film's by the least movement, which also names any vacant site, and a distance from the defect is from the nearest of that site and its H. r²SCAN and LAK are meta-GGAs, and HSE06 is a screened hybrid. A quadrupole coupling, as NMR sees it, is C_Q = eQV_zz/h, where V_zz is the largest principal value in size of the electric field gradient at the nucleus, with the atoms at rest and no spin. η is that tensor's asymmetry, from 0 to 1, and near 1 the sign of C_Q means little. Q is 2.85783 for ²H, −25.58 for ¹⁷O, 772 for ¹¹⁵In, 107 for ⁷¹Ga and 122 for ⁶⁷Zn, in mb (Pyykkö, Mol. Phys. 116, 1328, 2018), the last good to 8%. The cores are frozen, so their polarisation is left out. The atoms described are any H, any hydroxyl's O, the nearest metal to any H on metal and, where electrons are trapped, the nearby metal or pair of metals whose spheres gain most s electrons in r²SCAN. Beside an H, those must also match the metals that hold the electrons in our DFT code. If that leaves no O or no metal, the most changed one is added, which is that within 4 Å whose 1s level the defect moves most, up or down. In, Ga and Zn count as bonded to O within 2.65, 2.35 and 2.5 Å, and to H within 2.45, 2.2 and 2.25, and H to O within 1.3.", "film's_making": "The film is modelled by 8 cubic, periodic and stoichiometric cells of 168 atoms, with no surface and no hydrogen of their own. A learned potential cooled each from a melt, at 10 K/ps from 1,900 to 700 K, at no pressure. r²SCAN relaxed the cells to zero pressure, though a cube keeps a shear stress of about 1 GPa, and aged them: it put a vacancy (neutral, and +2) or a proton at each O, or a hydride beside each metal atom, relaxed, undid that and relaxed again, and kept any form that was over 0.04 eV lower with no O–O or metal–metal bond. A wider search can still find lower ones. A sputtered or ALD film isn't made so, and its structure may differ.", "known_errors": "Against PySCF's r²SCAN with all electrons in 11 small molecules, the gradients at In, Ga and Zn were on average 10 to 12% too small with the usual potentials, and 2 to 4% with semicore ones, which free the next s and p shells. With either they were about 4% too small at O, and 3% too large at H. In four cells of amorphous InGaZnO₄, semicore potentials raised In's by 10%, Ga's by 9% and Zn's by 4%. No value here is corrected for that. In five defects' cells with the usual potentials, a cutoff of 600 eV or four k-points moved an element's in r²SCAN by under 1% on average. No larger cell was tried, and no second code has repeated a film.", "lab_check": "Against seven measured couplings of Zn, Ga and O in crystalline oxides and hydroxides, r²SCAN's median miss was 20%, which misses our bar of 15%, LAK's 20% and HSE06's 18%. r²SCAN's were 20 to 26% too small at three Ga, 43% at the one Zn, and up to 17% too large at three O. With semicore potentials, which we tried afterwards, its median miss was 18%. We found none at In or H, or in a film.", "series": "Quadrupole couplings: added H atoms in amorphous In–Ga–Zn oxide (In:Ga:Zn = 3:1:1)", "cell": {"name": "cell 8, site 108", "atoms_with_no_defect": "In42 Ga14 Zn14 O98", "side_Å": 12.97, "film's_density_g/cm³": 6.27}, "charge": "+1", "hydrogen_is": "a hydroxyl", "atoms_within_4_Å_of_the_defect_or_described_below,_by_their_numbers_in_this_cell,_xyz_in_Å": "H 168: 0.00 0.00 0.00; O 115: -0.61 -0.56 0.50; Zn 56: -1.75 0.82 1.23; O 104: 1.22 1.75 -0.84; O 91: 1.93 -1.00 1.12; Zn 65: -0.40 1.52 -1.88; O 108: -1.10 -0.21 -2.22; O 109: -1.37 2.15 -0.17; In 9: 0.60 -2.51 0.58; In 20: 2.70 0.40 -0.34; In 38: -2.24 -1.54 -0.85; O 72: -0.49 -2.65 -1.22; In 22: 0.62 -1.20 -2.82; O 81: 2.44 -1.20 -1.65; Ga 51: 1.56 -0.48 2.82; O 85: -2.69 -2.02 1.17; In 5: 0.24 3.57 -0.12; O 139: 0.07 -1.45 3.43; O 73: -2.21 0.36 3.00; O 103: 1.37 1.28 3.30; O 98: -3.71 0.99 0.64", "about_this_form": ["The film doesn't go back once this defect is undone, so its changes include a lasting rearrangement."], "nuclei": [{"nucleus": "²H of atom 168", "is": "a hydroxyl's H", "neighbours_(and_how_many_O_each_metal_has)": "nearest O at 0.969 and 2.29 Å; its O has Zn at 1.94 Å (4 O), In at 2.29 Å (5 O), In at 2.33 Å (6 O)", "C_Q_MHz": {"r²SCAN": 0.288, "LAK": 0.288, "HSE06": 0.29}, "η": {"r²SCAN": 0.06, "LAK": 0.06, "HSE06": 0.06}}, {"nucleus": "¹⁷O of atom 115", "is": "a hydroxyl's O", "neighbours_(and_how_many_O_each_metal_has)": "Zn at 1.94 Å (4 O), In at 2.29 Å (5 O), In at 2.33 Å (6 O); H at 0.969 Å", "from_the_defect_Å": 0.97, "in_the_perfect_film": "Zn at 1.96 Å (3 O), Ga at 1.97 Å (5 O), In at 2.26 Å (6 O), In at 2.28 Å (5 O)", "moved_from_there_Å": 1.43, "in_the_perfect_film_in_r²SCAN": {"C_Q_MHz": -1.28, "η": 0.3}, "C_Q_MHz": {"r²SCAN": -6.39, "LAK": -6.76, "HSE06": -6.39}, "η": {"r²SCAN": 0.69, "LAK": 0.61, "HSE06": 0.7}}, {"nucleus": "⁶⁷Zn of atom 56", "is": "the most changed metal within 4 Å", "neighbours": "O at 1.89, 1.94, 1.96 and 2.06 Å; nearest metal In at 2.97 Å", "from_the_defect_Å": 2.29, "in_the_perfect_film": "O at 1.89, 1.93 and 1.96 Å; nearest metal Ga at 3.12 Å", "moved_from_there_Å": 0.82, "in_the_perfect_film_in_r²SCAN": {"C_Q_MHz": 48.8, "η": 0.31}, "C_Q_MHz": {"r²SCAN": 32.1, "LAK": 32.6, "HSE06": 32.6}, "η": {"r²SCAN": 0.6, "LAK": 0.6, "HSE06": 0.64}}], "other_atoms_within_4_Å": {"columns": "the atom (and its neighbours), its distance from the defect in Å, C_Q in MHz in the perfect film in r²SCAN, the same here in r²SCAN, LAK and HSE06, and η here in r²SCAN", "rows": ["O 104 (In2Zn, was In2Zn2) 2.29 3.49 -4.87 -4.56 -5.16 0.88", "O 91 (In2Ga, was InGa2) 2.44 4.48 5.66 5.33 5.87 0.12", "Zn 65 (4 O) 2.45 29.2 23.7 24.1 24.2 0.35", "O 108 (In2Zn2) 2.49 2.74 3.34 3.18 3.44 0.65", "O 109 (In2Zn2) 2.56 2.26 -2.83 -2.70 -2.93 0.67", "In 9 (5 O, was 6 O) 2.65 185 201 198 212 0.93", "In 20 (5 O) 2.75 196 161 157 170 0.57", "In 38 (6 O, was 5 O) 2.85 281 235 233 247 0.46", "O 72 (In4) 2.95 2.64 1.89 1.71 2.07 0.21", "In 22 (5 O) 3.13 291 282 279 298 0.84", "O 81 (In2Ga, was In3Ga) 3.18 3.78 4.64 4.33 4.87 0.51", "Ga 51 (4 O, was 5 O) 3.26 19.5 -13.3 -13.3 -13.8 0.41", "O 85 (In3) 3.56 5.44 5.00 4.56 5.32 0.40", "In 5 (6 O) 3.58 -135 -156 -154 -165 0.74", "O 139 (InGa2Zn) 3.72 2.74 3.10 2.97 3.19 0.86", "O 73 (In3Zn, was In2Zn) 3.74 4.51 3.91 3.64 4.04 0.06", "O 103 (InGa2) 3.79 5.18 5.45 5.10 5.68 0.82", "O 98 (In3Zn, was In3) 3.90 3.72 2.19 2.09 2.28 0.81"]}, "run_times": ["r²SCAN ground state, with core levels and field gradients, in VASP, 2 runs (168 to 169 atoms): 690 to 749 s each on 16 vCPUs (AMD EPYC).", "LAK ground state, with core levels and field gradients, in VASP (169 atoms): 1,085 s on 16 vCPUs (AMD EPYC).", "HSE06 ground state, with core levels and field gradients, in VASP (169 atoms): 2,195 s on 16 vCPUs (Intel Xeon)."]}